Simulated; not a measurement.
{"formula": "Zn2SeS", "space_group": "P-4m2", "property": "vacancy", "of": {"defect": "Se vacancy", "charge": 0}, "method": {"name": "r²SCAN supercell, relaxed in a fixed cell", "program": "dft", "known_error": "In 25 pure metals the vacancy's energy was 0.3 eV from the measured one on average and up to 1.1 eV off, and five vacancies other than O's in compounds with a gap were 0.2 to 1.1 eV too low; no alloy or metallic compound was checked, and of magnetic compounds only two oxides, whose O vacancies were 0.3 and 0.9 eV too high."}, "notes": ["It is in a supercell of 64 atoms that repeats every 11.1 Å.", "In the compound the chemical potential of Se is at most its element's, and wherever it is lower, the vacancy costs less by as much.", "Only the neutral defect was calculated, though in a crystal with a gap a charged one may cost less.", "The remaining notes are on the crystal's structure and ground state.", "The gap in r²SCAN is typically 20 to 30% too narrow, by our tests."], "structure": {"cell": {"a": 3.909, "c": 5.527}, "sites": [["Zn", "2g", 0, 0.5, 0.2629], ["Se", "1a", 0, 0, 0], ["S", "1c", 0.5, 0.5, 0.5]], "relaxed_in": "r²SCAN", "starting_structure": "a calculated one from the Materials Project"}, "values": {"formation_energy_with_its_atom_put_in_its_element_eV": 3.83, "the_same_with_no_atom_moved_eV": 4.55, "element_as": "trigonal Se (space group P3_121)", "change_of_net_moment_muB": 0.0}, "ground_state": {"method": "r²SCAN", "program": "dft", "energy_above_hull_meV_per_atom": 10, "magnetic_order": "none"}, "notes_on_the_results": {"notes": ["Relaxing moves the nearest atoms: 4 Zn by between 0.64 Å inwards and 0.28 Å outwards. The only distance that shortens by 0.4 Å or more, to under 3.6 Å, is Zn–Zn, from 3.91 to 2.56 Å.", "The crystal's gap in r²SCAN is 2.16 eV, and the vacancy leaves no level deep in it, and no free electrons or holes. Its filled levels lie up to about 0.1 eV above the valence band, so any electrons that it frees lie there or lower.", "A learned potential (PET-OMat) gave DFT its first guess. It also pushed the atoms around this vacancy to look for other minima, and the lowest that it reached in that way led DFT to the form that counts. Such a search can miss a still lower one. Also relaxed: the same site from its first guess, 0.14 eV higher (its largest move is Zn's 0.39 Å and its shortest new contact is Zn–Zn at 3.26 Å)."]}, "run_times": {"this_property": ["The learned potential PET-OMat, relaxations of a supercell with a vacancy (63 atoms, 1 defect position): 39 s on 16 vCPUs (AMD EPYC).", "r²SCAN relaxation in a fixed cell, 4 runs (9 k-points): from 26 s (63 atoms, 4 steps) to 59 s (63 atoms, 8 steps) on 16 vCPUs (AMD EPYC), summing to 2.8 min.", "r²SCAN single point, 8 runs (63 atoms): from 33 s to 58 s (both of those: 9 k-points, spin-polarised) on 16 vCPUs (AMD EPYC), summing to 5.8 min.", "r²SCAN single point, 3 runs: from 5 s (4 atoms, 144 k-points) to 56 s (63 atoms, 9 k-points) on 4 vCPUs (AMD EPYC), summing to 68 s.", "Together these used 2.5 vCPU-hours.", "Its runs, timed or not, include those on the perfect crystal, but not any shared ones behind its element's energy."]}}